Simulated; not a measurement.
{"formula": "Ag3CrO4Cl", "space_group": "P4/nmm", "property": "relaxed structure and formation energy", "method": {"name": "r²SCAN", "program": "dft", "known_error": "On oxides and halides in our tests, it missed measured formation enthalpies by 0.07 eV per atom and volumes by 1% on average. Its competing phases and elements may have used any of our builds. Put on one zero, their energies agreed within 0.13 meV per atom in nine of ten, but about one magnetic run in fifty ended in another state."}, "notes": ["A learned potential took the relaxation's first steps, and DFT finished it. No distortion of lower symmetry was looked for, except any that an order of spins or orbitals brings, so the crystal may be unstable against one.", "The hull is built from a list of measured and predicted phases of these elements, in the same method. Most of those were relaxed by a learned potential and then loosely by DFT, which in a few left the potential's cell as it was.", "In our tests the cohesive energies of 22 transition metals missed by 0.4 eV per atom on average, and a compound carries its elements' errors in proportion.", "A label such as Ag1 counts that element's sites, in the structure's order.", "Our list of phases has no other structure of this formula, so none was compared.", "The gap in r²SCAN is typically 20 to 30% too narrow, by our tests."], "structure": {"origin_choice": 2, "cell": {"a": 7.356, "c": 5.266}, "sites": [["Ag", "2c", 0.25, 0.25, 0.383], ["Ag", "4d", 0, 0, 0], ["Cr", "2b", 0.75, 0.25, 0.5], ["Cl", "2c", 0.25, 0.25, 0.8615], ["O", "8i", 0.25, 0.5691, 0.3123]], "relaxed_in": "r²SCAN", "before_relaxation": {"source": "a measured one from the Crystallography Open Database", "space_group": "P4/nmm", "origin_choice": 2, "cell": {"a": 7.389, "c": 5.306}, "sites": [["Ag", "2c", 0.25, 0.25, 0.399], ["Ag", "4d", 0, 0, 0], ["Cr", "2b", 0.75, 0.25, 0.5], ["Cl", "2c", 0.25, 0.25, 0.8733], ["O", "8i", 0.25, 0.5707, 0.3151]]}}, "values": {"formation_energy_eV_per_atom": -1.05, "energy_above_hull_meV_per_atom": 4, "cohesive_energy_eV_per_atom": 3.8, "band_gap_eV": 1.33, "gap_is_direct": false, "least_direct_gap_eV": 1.63, "density_g_per_cm3": 5.54, "volume_Å3_per_atom": 15.83, "magnetic_order": "none", "dimensions_of_bonding": 3, "is_polar": false, "nearest_neighbours_Å": {"Cr–O": 1.66, "Ag–O": 2.38, "Ag–Cl": 2.52}, "neighbours": {"Ag1": "4 O at 2.38 Å and 2 Cl at 2.52 and 2.75 Å [AgO₄Cl₂ octahedron, angles 81 to 99°]", "Ag2": "4 O at 2.52 Å and 2 Cl at 2.70 Å [AgO₄Cl₂ octahedron, angles 79 to 101°]", "Cr": "4 O at 1.66 Å [CrO₄ tetrahedron]", "Cl": "6 Ag (1 at 2.52, 4 at 2.70 and 1 at 2.75 Å)", "O": "1 Cr at 1.66 Å and 3 Ag (1 at 2.38 and 2 at 2.52 Å)"}, "shortest_distances_of_other_pairs_Å": {"Ag–Ag": 3.29, "Ag–Cr": 3.7}, "lowest_mixture_of_other_formulas": [{"formula": "Ag2CrO4", "space_group": "Fd-3m", "share_of_atoms": 0.778, "formation_energy_eV_per_atom": -1.172, "structure_is_by_analogy": true}, {"formula": "AgCl", "space_group": "Fm-3m", "share_of_atoms": 0.222, "formation_energy_eV_per_atom": -0.642, "structure_is_from": "the Materials Project"}], "energy_above_that_mixture_meV_per_atom": 4}, "measured": ["Measured at an unlisted temperature: a = 7.389 Å and c = 5.306 Å (Zeitschrift für Kristallographie - New Crystal Structures 216, 180, 2001; COD 8100983). The relaxed volume is 1.6% smaller. In the measured cell, the relaxed fractional coordinates put every atom within 0.09 Å of its measured place.", "Measured: volume 16.10 Å³/atom (293 K, diffraction)."], "notes_on_the_results": {"notes": ["Through its 2 Cl and 4 O, Ag1 shares faces with 4 Ag, and corners with 6 Ag (Ag–Cl–Ag 106 to 180°) and 4 Cr. Through its 2 Cl and 4 O, Ag2 shares faces with 2 Ag, edges with 4 Ag, and corners with 4 Ag (Ag–Cl–Ag 106 to 149°) and 4 Cr. Through its 4 O, Cr shares corners with 12 Ag.", "The formation energy is relative to fcc Ag, antiferromagnetic bcc Cr, Cl₂ molecules and O₂ molecules.", "The Ag₂CrO₄ in the mixture lies 2 meV per atom below a measured form, which is in space group Pnma (COD 1509782).", "The relaxed crystal is itself among the listed phases, one from the Materials Project, and the Materials Project or the COD lists a sample in its space group.", "No moments survive from a start with parallel spins.", "The band gap is indirect, from Z to Γ. The least direct gap lies at Z."]}, "run_times": {"relaxation_and_ground_state": ["r²SCAN single point, 2 runs (18 atoms): 16 s (175 k-points) and 23 s (45 k-points, spin-polarised) on 4 vCPUs (AMD EPYC).", "r²SCAN relaxation (18 atoms, 45 k-points, 5 steps): 16 s on 4 vCPUs (AMD EPYC).", "r²SCAN single point with band energies (18 atoms, 45 k-points, bands at 44 k-points): 8 s on 16 vCPUs (AMD EPYC).", "r²SCAN single point with band energies (18 atoms, 45 k-points, bands at 14 k-points): 14 s on 4 vCPUs (AMD EPYC).", "Together these used 6.7 vCPU-minutes."]}}